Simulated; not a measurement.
{"material": "amorphous SiO₂/largely crystalline HfO₂ with an oxide layer of 50% La and 50% Y", "family": "dipole layers between amorphous silica and largely crystalline hafnia", "design": {"dopant": "Y", "codopant": "La", "share": 50}, "added_cations_1e14_per_cm2": {"La": 3.63, "Y": 3.63}, "method": "Learned potentials made this structure. NEP89 quenched the two films, and PET-MAD relaxed them, and then, with every mass set to 25 u, melted the middle of the stack at 5000 K, held it at 3200 K for 4.5 ps, cooled it to 1400 K in 9 ps and then to 100 K, and relaxed it. r²SCAN at 500 eV (PAW, Γ point, dipole correction) then relaxed it for up to 12 steps, towards 0.12 eV/Å. Atoms tagged 0 stayed where the potentials put them, and those tagged 2 moved as one body. The undoped stacks' and crystalline oxides' values were calculated beforehand in the DFT code, with the same PAW files. A threshold shift is the vacuum step of a blank, which is the same stack with a layer of HfO₂, less this stack's.", "check_against_measurements": "This method missed its check: for six elements, differences between mean shifts were 0.32 V off, where 0.25 was allowed and predicting no change gives 0.44. That supports a large change's direction, and not its size. The other quantities are unchecked. Measured with Y alone, in other stacks: −0.14 V for 0.1 nm of its oxide, and −0.22 V for 0.7 nm (Zheng et al., IEEE Transactions on Electron Devices, 2022).", "limits": "There is no silicon channel, gate metal or fixed charge, and the layer was put at the interface by hand. The potentials have no explicit long-range electrostatics. PET-MAD's energies favour large dipoles more than r²SCAN's do, so it probably exaggerates differences between layers. The slab's free faces can set its gap. The melt's height is fixed by an assumed volume for each oxide, which the added thickness mostly repeats.", "note": "This is one small glass. Its step scatters from glass to glass by 0.6 to 1.2 V, depending on the layer, so only the mean of many is a prediction. A state's shares are as the DFT code divides it among the atoms, and another division would give other shares.", "zero_of_the_shifts": "The blank only adds HfO₂ to HfO₂, which should shift nothing, yet its vacuum step lies 0.26 ± 0.05 V from that of the stack with no layer, for an unknown cause. So the zero of these shifts is unsure by about that much, and those from the blank were mostly more negative than the measured ones.", "threshold_shift_of_all_cells_V": {"mean": -0.47, "standard_error": 0.073, "cells": 127, "mean_from_the_stack_with_no_layer": -0.209}, "r2SCAN": {"vacuum_step_hafnia_less_silica_eV": -1.147, "slab_gap_eV": 3.816, "highest_filled_state_shares": {"O": 0.95, "Si": 0.0, "Hf": 0.03, "Y": 0.01, "La": 0.01}, "lowest_empty_state_shares": {"O": 0.45, "Si": 0.0, "Hf": 0.55, "Y": 0.0, "La": 0.0}, "threshold_shift_V": 0.399, "largest_force_left_eV_per_angstrom": 0.09, "dopants": {"La": {"effective_coordination_number": 4.51, "oxygen_bond_angstrom": 2.386, "share_of_its_oxygens_on_Si": 0.67, "share_of_its_oxygens_on_Hf": 0.39}, "Y": {"effective_coordination_number": 5.14, "oxygen_bond_angstrom": 2.254, "share_of_its_oxygens_on_Si": 0.61, "share_of_its_oxygens_on_Hf": 0.52}}, "Si_O_Si_bridges": 38, "oxygens_on_one_Si": 20, "O_O_bonds": 0}, "structure_from_the_learned_potentials": {"cell_angstrom": [10.5, 10.5, 29.0], "elements": "O Si Si O Si Si O O O O O O O O Si Si O Si O O Si O Si O O O O O O O O O Si Si Si Si O Si O O O O O O O O O Si Si Si O O Si O Si Si Si O O Si O Si O O O O O O O O Si O O O O Hf O Hf Hf O O Hf O O Hf O O O O O O O O O Hf O O O O Hf Hf O Hf Hf Hf O O Hf O Hf O O Hf Hf Hf O Hf O Hf Hf O Hf O O O O O O O O O O O O Hf O O Hf O O Hf Hf O O Y O La La O Y O La O O Y O O Y O O La O O O", "tags": "00111101010010011110101010000111100000111001111110000100010111100000100121211221211121122222111212121221122221222221121211111112212111122221121211111111111111111111", "positions_angstrom": [[3.792, 8.636, 7.532], [7.759, 6.128, 5.799], [9.972, 1.184, 9.412], [9.838, 10.496, 12.434], [0.215, 8.538, 8.845], [1.08, 7.175, 11.51], [2.529, 9.743, 5.603], [4.81, 6.982, 12.039], [0.84, 8.974, 7.406], [9.579, 7.4, 8.785], [9.82, 1.981, 7.934], [0.315, 0.647, 5.914], [2.027, 5.897, 11.957], [5.934, 2.507, 5.508], [5.158, 8.145, 8.273], [8.392, 0.235, 11.75], [7.717, 1.404, 12.772], [3.157, 1.372, 8.909], [3.695, 2.145, 13.329], [5.305, 6.587, 7.891], [9.656, 5.12, 17.13], [7.894, 6.068, 7.41], [4.99, 5.653, 11.117], [7.062, 10.428, 5.463], [6.585, 3.112, 9.522], [6.581, 5.103, 5.351], [7.075, 1.338, 7.66], [5.059, 8.904, 5.225], [7.426, 7.683, 5.39], [5.068, 8.674, 9.8], [1.217, 7.961, 10.023], [5.974, 0.675, 10.19], [7.386, 4.312, 10.279], [0.003, 4.905, 5.938], [1.467, 10.311, 6.687], [2.9, 5.617, 5.732], [6.392, 8.9, 7.53], [5.436, 4.038, 5.816], [4.69, 4.343, 11.979], [6.479, 5.641, 10.437], [8.582, 1.055, 10.305], [0.161, 3.307, 5.784], [8.515, 2.015, 5.612], [7.817, 3.865, 11.757], [1.748, 0.521, 13.484], [0.66, 1.677, 10.373], [2.975, 2.787, 9.585], [7.893, 3.042, 13.136], [6.092, 1.681, 8.899], [7.073, 1.446, 6.042], [10.377, 5.223, 7.536], [4.625, 1.343, 8.24], [3.629, 8.592, 5.896], [8.746, 4.831, 9.547], [6.535, 8.962, 5.891], [9.963, 1.967, 6.314], [4.356, 5.309, 8.156], [4.41, 8.05, 14.395], [9.2, 5.596, 5.216], [2.817, 1.314, 14.437], [3.308, 0.188, 10.15], [4.828, 10.085, 10.6], [10.286, 10.012, 9.402], [1.372, 5.433, 5.264], [4.016, 4.548, 5.145], [2.956, 5.472, 7.357], [5.168, 4.098, 7.431], [2.117, 0.875, 7.761], [8.385, 6.053, 16.649], [3.246, 7.139, 5.324], [9.157, 5.873, 8.389], [0.037, 1.055, 19.285], [4.263, 7.468, 23.855], [1.813, 2.27, 15.28], [0.766, 10.282, 23.81], [6.033, 10.328, 19.663], [3.448, 5.605, 17.885], [0.765, 3.662, 22.32], [4.266, 8.914, 22.333], [9.293, 3.428, 13.806], [6.017, 5.077, 21.839], [10.137, 6.444, 20.058], [2.15, 6.74, 19.706], [0.118, 4.83, 15.861], [4.264, 3.661, 22.323], [9.12, 8.736, 17.876], [7.952, 1.018, 19.453], [6.017, 10.327, 21.849], [0.764, 5.028, 23.795], [7.763, 10.281, 23.81], [7.767, 5.029, 23.796], [2.515, 5.076, 21.84], [7.803, 3.718, 20.283], [5.999, 7.343, 16.449], [6.417, 5.098, 19.734], [7.762, 2.224, 23.851], [0.542, 4.191, 20.156], [7.762, 7.468, 23.854], [3.941, 0.39, 15.216], [6.014, 6.324, 23.425], [7.389, 7.647, 17.953], [4.263, 2.222, 23.854], [0.765, 8.916, 22.336], [4.528, 3.011, 18.15], [6.173, 8.284, 13.085], [2.516, 2.547, 22.038], [9.515, 7.801, 22.044], [7.765, 8.915, 22.334], [9.514, 10.328, 21.854], [9.334, 2.592, 19.465], [6.014, 7.801, 22.042], [2.514, 10.328, 21.851], [9.514, 6.322, 23.426], [9.513, 1.08, 23.434], [2.514, 6.323, 23.425], [8.228, 6.322, 19.478], [2.87, 6.982, 13.73], [0.765, 2.224, 23.85], [9.401, 9.941, 19.516], [6.014, 1.076, 23.432], [3.232, 8.542, 17.202], [3.781, 7.516, 18.82], [4.408, 3.27, 16.205], [4.436, 9.015, 20.119], [6.157, 4.241, 17.987], [2.505, 3.25, 18.243], [5.024, 1.285, 18.851], [9.514, 2.549, 22.04], [4.269, 10.28, 23.807], [7.652, 8.992, 20.166], [4.266, 5.027, 23.796], [6.64, 3.176, 14.148], [0.086, 6.102, 18.111], [0.218, 8.43, 20.09], [4.993, 9.095, 16.066], [9.516, 5.076, 21.838], [6.013, 2.548, 22.039], [7.763, 3.663, 22.321], [2.515, 7.802, 22.043], [4.397, 4.096, 20.092], [2.468, 4.761, 19.595], [2.515, 1.078, 23.433], [6.164, 9.401, 17.83], [0.765, 7.468, 23.854], [0.87, 8.253, 16.807], [1.296, 7.182, 14.943], [10.248, 1.073, 14.692], [5.728, 5.092, 15.53], [5.726, 6.867, 19.088], [2.323, 4.254, 16.189], [6.35, 9.721, 14.629], [2.654, 3.566, 11.638], [0.265, 10.014, 15.968], [4.018, 5.416, 9.756], [5.585, 1.129, 13.743], [1.836, 8.325, 12.405], [9.309, 3.687, 17.824], [1.308, 10.286, 11.514], [3.476, 5.323, 14.627], [10.091, 6.829, 11.952], [9.437, 5.961, 13.959], [7.483, 9.415, 11.927], [4.859, 9.954, 12.197], [7.264, 6.784, 13.768]]}, "structure_after_r2SCAN": {"cell_angstrom": [10.5, 10.5, 29.0], "elements": "O Si Si O Si Si O O O O O O O O Si Si O Si O O Si O Si O O O O O O O O O Si Si Si Si O Si O O O O O O O O O Si Si Si O O Si O Si Si Si O O Si O Si O O O O O O O O Si O O O O Hf O Hf Hf O O Hf O O Hf O O O O O O O O O Hf O O O O Hf Hf O Hf Hf Hf O O Hf O Hf O O Hf Hf Hf O Hf O Hf Hf O Hf O O O O O O O O O O O O Hf O O Hf O O Hf Hf O O Y O La La O Y O La O O Y O O Y O O La O O O", "tags": "00111101010010011110101010000111100000111001111110000100010111100000100121211221211121122222111212121221122221222221121211111112212111122221121211111111111111111111", "positions_angstrom": [[3.792, 8.636, 7.532], [7.759, 6.128, 5.799], [9.964, 1.175, 9.397], [9.754, 10.423, 12.346], [0.197, 8.528, 8.812], [1.026, 7.12, 11.349], [2.529, 9.743, 5.603], [4.738, 6.96, 11.933], [0.84, 8.974, 7.406], [9.535, 7.418, 8.757], [9.82, 1.981, 7.934], [0.315, 0.647, 5.914], [1.963, 5.857, 11.81], [5.934, 2.507, 5.508], [5.158, 8.145, 8.273], [8.324, 0.157, 11.633], [7.589, 1.322, 12.602], [3.154, 1.388, 8.881], [3.552, 1.994, 13.109], [5.305, 6.587, 7.891], [9.515, 5.001, 16.779], [7.894, 6.068, 7.41], [5.002, 5.614, 11.078], [7.062, 10.428, 5.463], [6.584, 3.111, 9.516], [6.581, 5.103, 5.351], [7.075, 1.338, 7.66], [5.059, 8.904, 5.225], [7.426, 7.683, 5.39], [5.051, 8.685, 9.787], [1.251, 7.891, 9.885], [5.944, 0.689, 10.188], [7.39, 4.314, 10.25], [0.003, 4.905, 5.938], [1.467, 10.311, 6.687], [2.9, 5.617, 5.732], [6.392, 8.9, 7.53], [5.436, 4.038, 5.816], [4.749, 4.291, 11.929], [6.491, 5.647, 10.4], [8.543, 1.01, 10.213], [0.161, 3.307, 5.784], [8.515, 2.015, 5.612], [7.845, 3.893, 11.736], [1.658, 0.305, 13.472], [0.625, 1.68, 10.382], [2.926, 2.828, 9.467], [7.891, 2.909, 13.018], [6.092, 1.682, 8.896], [7.073, 1.446, 6.042], [10.377, 5.223, 7.536], [4.625, 1.343, 8.24], [3.629, 8.592, 5.896], [8.758, 4.807, 9.525], [6.535, 8.962, 5.891], [9.963, 1.967, 6.314], [4.356, 5.309, 8.156], [4.325, 8.036, 14.218], [9.2, 5.596, 5.216], [2.707, 1.23, 14.292], [3.28, 0.216, 10.118], [4.79, 10.099, 10.561], [10.311, 10.001, 9.403], [1.372, 5.433, 5.264], [4.016, 4.548, 5.145], [2.956, 5.472, 7.357], [5.168, 4.098, 7.431], [2.117, 0.875, 7.761], [8.218, 5.902, 16.334], [3.246, 7.139, 5.324], [9.157, 5.873, 8.389], [-0.066, 0.958, 18.934], [4.15, 7.369, 23.466], [1.69, 2.242, 15.043], [0.653, 10.184, 23.421], [5.95, 10.272, 19.308], [3.345, 5.504, 17.51], [0.652, 3.564, 21.931], [4.153, 8.815, 21.944], [9.32, 3.176, 13.655], [5.904, 4.979, 21.449], [9.994, 6.325, 19.711], [2.039, 6.648, 19.31], [-0.028, 4.778, 15.499], [4.151, 3.563, 21.933], [8.993, 8.595, 17.513], [7.844, 0.919, 19.081], [5.904, 10.229, 21.459], [0.651, 4.929, 23.406], [7.65, 10.183, 23.42], [7.654, 4.93, 23.406], [2.402, 4.978, 21.45], [7.689, 3.602, 19.9], [5.838, 7.263, 16.206], [6.277, 4.941, 19.348], [7.649, 2.125, 23.462], [0.421, 4.071, 19.78], [7.649, 7.37, 23.464], [3.855, 0.364, 15.1], [5.901, 6.225, 23.036], [7.276, 7.531, 17.648], [4.15, 2.123, 23.464], [0.652, 8.817, 21.946], [4.383, 2.881, 17.727], [6.096, 8.278, 12.948], [2.403, 2.449, 21.648], [9.402, 7.702, 21.654], [7.652, 8.816, 21.944], [9.401, 10.229, 21.464], [9.25, 2.494, 19.118], [5.901, 7.702, 21.653], [2.401, 10.23, 21.461], [9.401, 6.224, 23.036], [9.4, 0.982, 23.045], [2.401, 6.225, 23.036], [8.108, 6.18, 19.142], [2.788, 6.978, 13.566], [0.652, 2.126, 23.46], [9.295, 9.841, 19.116], [5.901, 0.978, 23.042], [3.151, 8.491, 16.962], [3.713, 7.413, 18.509], [4.27, 3.15, 15.798], [4.339, 8.931, 19.761], [6.006, 4.116, 17.596], [2.372, 3.17, 17.862], [4.919, 1.153, 18.397], [9.401, 2.45, 21.65], [4.156, 10.181, 23.418], [7.554, 8.886, 19.793], [4.153, 4.929, 23.406], [6.663, 3.107, 14.048], [-0.053, 5.961, 17.776], [0.101, 8.325, 19.688], [4.878, 9.083, 15.869], [9.402, 4.978, 21.448], [5.9, 2.45, 21.649], [7.65, 3.564, 21.931], [2.402, 7.704, 21.654], [4.277, 3.97, 19.705], [2.36, 4.66, 19.213], [2.402, 0.98, 23.043], [6.126, 9.321, 17.528], [0.652, 7.37, 23.465], [0.821, 8.142, 16.693], [1.276, 7.115, 14.828], [10.159, 0.949, 14.646], [5.617, 5.05, 15.221], [5.628, 6.739, 18.803], [2.178, 4.259, 15.851], [6.283, 9.715, 14.471], [2.637, 3.573, 11.532], [0.308, 9.994, 16.02], [4.016, 5.382, 9.743], [5.492, 1.152, 13.667], [1.714, 8.271, 12.283], [9.209, 3.55, 17.451], [1.267, 10.262, 11.462], [3.361, 5.241, 14.295], [10.022, 6.768, 11.712], [9.278, 5.847, 13.659], [7.421, 9.331, 11.751], [4.794, 9.939, 12.147], [7.152, 6.724, 13.577]]}, "run_times": ["melt and quench of 2 cells with the learned potential PET-MAD, 64 runs (164 atoms): 2,555 to 6,030 s each on 4 vCPUs (AMD EPYC, Intel Xeon).", "r²SCAN relaxation, 128 runs (164 atoms): 91 to 1,056 s each on 16 vCPUs (AMD EPYC, Intel Xeon).", "HSE06 single point, 4 runs (164 atoms): 394 to 1,043 s each on 16 vCPUs (AMD EPYC, Intel Xeon)."]}